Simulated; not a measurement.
{"formula": "YRh5Si2", "space_group": "Immm", "property": "optical response and colour of a metal", "method": {"name": "r²SCAN", "program": "dft", "known_error": "In our tests on 21 metals, its reflectance near 633 nm missed the measured one by 4 percentage points in the median, but by 19 to 28 in copper, TiN and AuAl₂, and in an earlier test by 38 in VN."}, "notes": ["The spectrum is that of independent particles, without local fields or spin–orbit coupling. The free electrons' damping isn't calculated, but taken as 0.1 eV. The transitions between bands are smeared by 0.1 eV, and their lifetimes, which would smooth peaks and dips, are left out.", "A reflectance is a flat surface's at normal incidence, and the colour is that of its mirror reflection in daylight. They and ε are means over polarisations. The film is free-standing and has that mean ε, and the sunlight is AM1.5G. The sphere is far smaller than the wavelength, and a value for a range is a mean over photon energy.", "The lowest plasmon is taken as the first energy at which ε₁ rises through zero with an ε₂ under 2, or under 5 if that zero is sharp. The strongest peak of energy loss can lie far higher. Over 8 eV ε₁ often grazes zero, so the plasmon can be many eV wide, and another zero could have counted. Its energy hasn't been tested against measurement."], "structure": {"cell": {"a": 3.824, "b": 6.658, "c": 9.75}, "sites": [["Y", "2a", 0, 0, 0], ["Rh", "2d", 0.5, 0, 0.5], ["Rh", "8l", 0, 0.2017, 0.3542], ["Si", "4j", 0.5, 0, 0.2634]], "relaxed_in": "r²SCAN", "starting_structure": "a calculated one from the Alexandria database"}, "values": {"unscreened_plasma_energy_of_free_electrons_eV": 4.28, "least_unscreened_plasma_energy_over_polarisations_eV": 3.7, "polarisation_of_plasmon_and_onset": "along b", "lowest_plasmon_eV": 18.74, "interband_onset_eV": null, "reflectance_percent": {"450 nm": 54, "550 nm": 57, "633 nm": 59, "650 nm": 60}, "permittivity_at_633_nm": {"ε1": -4.9, "ε2": 20}, "interband_ε2": {"0.5 eV": 86, "0.75 eV": 53, "1 eV": 47, "1.25 eV": 34, "1.5 eV": 28, "2 eV": 20, "3 eV": 15, "5 eV": 6.2}, "plasmonic_quality_−ε1/ε2_at_633_nm": 0.24, "colour_CIELAB": {"L*": 80, "a*": 1, "b*": 3, "C*": 3}, "sunlight_absorbed_by_an_opaque_piece_percent": 37, "daylight_through_a_10_nm_film_percent": 24, "width_of_hyperbolic_range_eV": 0.0, "absorption_of_a_small_sphere_in_water_um2_per_um3": {"400 to 700 nm": 15, "700 to 1350 nm": 4.7}, "mean_interband_ε2_from_800_to_2500_nm": 46}, "ground_state": {"method": "r²SCAN", "program": "dft", "energy_above_hull_meV_per_atom": 63, "magnetic_order": "none"}, "notes_on_the_results": {"notes": ["The free electrons' plasma energy is 4.28 eV (4.5 along a, 4.6 along b and 3.7 along c). The plasmon is given for light polarised along b, where the crystal conducts best. That polarisation's ε₁ first rises through zero at 8.81 eV, but with an ε₂ of 3.5 that is too damped to count as a plasmon. With such a loss a zero counts only if its width is under a fifth of its energy, and this one's width is 8.19 eV. The lowest zero that is sharp, or has little loss, is the plasmon at 18.74 eV.", "For light polarised along b, the ε₂ of the transitions between bands is already over 1 at 0.3 eV, the lowest energy that is looked at, so no onset is given. A clear window, in which it stays under 1 just above the plasmon, is looked for only where the plasmon lies under 5 eV.", "At 633 nm, by axis, ε is −4.0 + 19i along a, −13 + 20i along b and 2.1 + 21i along c. Depending on the polarisation, it reflects 57% along a, 68% along b and 53% along c, a contrast of 16 points by the unrounded values.", "The absorption of a small sphere of it in water has no strong, clear peak between 0.5 and 5 eV, but rises to 70 μm² per μm³ by 5 eV. The sphere's plasmon needs ε₁ near −3.5 and a small ε₂.", "From 6.42 eV to 8 eV, the highest that is looked at, ε₁ is negative for one polarisation and positive for another, and that is the widest of several such stretches. But to count as hyperbolic it has to be larger in size than ε₂ in both, and no such range is 0.05 eV wide. Within that stretch it comes nearest at 7.60 eV, where ε is −0.05 + 3.8i along a, −0.78 + 4.6i along b and 0.62 + 4.5i along c."]}, "run_times": {"this_property": ["r²SCAN single point with independent-particle optics (8 atoms, 540 k-points, 270-point k-mesh for the optics, 122 bands, k·p interpolation between the k-points): 85 s on 4 vCPUs (AMD EPYC)."]}}